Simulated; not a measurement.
{"formula": "Y8P3Te4S", "space_group": "R-3m", "property": "surface energy and work function", "of": {"face": "(1 0 -1 1)", "terminations": ["2 Y, with P2Te2 at 1.58 Å beneath it as cut", "2 Y, with PTe2S at 1.60 Å beneath it as cut"]}, "method": {"name": "r²SCAN+rVV10 on a slab", "program": "dft", "known_error": "In our r²SCAN tests, work functions were 0.2 eV too low on average and up to 0.7 (37 faces of 16 crystals), and five elements' mean surface energies within 21% of measurement; compounds' are untested."}, "notes": ["The surface stress is rough: in our test on one face of a metal, it went from 0.8 to 1.9 N/m with the mesh and the thickness.", "The cut parts a slightly buckled plane of atoms, and a face that ends in the whole plane can have very different values.", "The cut breaks 13.2 Y–Te (3.10 to 3.13 Å), 5.0 Y–P (2.77 to 2.79 Å) and 1.7 Y–S (2.81 Å) bonds per nm², for the two new faces together.", "The slab's two sides differ, so its energy and stress are their means, and any pair of numbers is in the order of the terminations.", "The slab is bare and stoichiometric. A learned potential (PET-OMat) chose its cut and starting positions, from which r²SCAN+rVV10 relaxed it, with its middle held. A reconstruction may have been missed, and no other thickness was tried.", "The values leave out spin–orbit coupling."], "structure": {"cell": {"a": 8.191, "c": 21.029}, "sites": [["Y", "6c", 0, 0, 0.2366], ["Y", "18h", 0.1647, 0.8353, 0.097], ["P", "9d", 0.5, 0, 0.5], ["Te", "3a", 0, 0, 0], ["Te", "9e", 0.5, 0, 0], ["S", "3b", 0, 0, 0.5]], "relaxed_in": "r²SCAN+rVV10", "starting_structure": "a calculated one from the Alexandria database", "slab": {"atoms": 32, "thickness_A": 13.4, "surface_cell": {"a": 8.19, "b": 8.46, "gamma": 119.0}}}, "values": {"mean_surface_energy_J_per_m2": 1.5, "work_function_eV": [2.89, 2.97], "mean_tensile_surface_stress_averaged_over_directions_N_per_m": 0.5, "outer_atoms_move_out_from_slab_middle_A": [{"Y": -0.29}, {"Y": -0.34}]}, "ground_state": {"method": "r²SCAN+rVV10", "program": "dft", "energy_above_hull_meV_per_atom": 14, "magnetic_order": "none"}, "notes_on_the_results": {"notes": ["Another cut of this face gives 1.5 J/m², as the mean of its two sides."]}, "run_times": {"this_property": ["The learned potential PET-OMat, first guess at the structure, which DFT may not use (16 atoms): 8 s on 4 vCPUs (AMD EPYC).", "The learned potential PET-OMat, screening and relaxations of candidate slabs, 3 runs (at most 112 atoms): from 30 s (1 face) to 2.9 min (13 faces) on 16 vCPUs, summing to 4.3 min.", "r²SCAN+rVV10 relaxation in a fixed cell, 4 runs (32 atoms, 25 k-points, cell with vacuum): from 28 s (4 steps) to 3.0 min (6 steps) on 16 vCPUs, summing to 5.9 min.", "r²SCAN+rVV10 single point, 7 runs: from 26 s (16 atoms, 490 k-points) to 1.7 min (32 atoms, 49 k-points, cell with vacuum) on 16 vCPUs, summing to 8.3 min.", "Together these used 5.0 vCPU-hours.", "These runs were for 4 cuts of its faces together."]}}